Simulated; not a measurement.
{"formula": "BaNiRh2", "space_group": "R3m", "property": "orbital make-up of the electronic states", "method": {"name": "r²SCAN, with Löwdin's projections of the states", "program": "our DFT code", "known_error": "In our tests on 61 crystals, our DFT code and VASP agreed within 0.05 eV on a centre and 1 point on a share nine times in ten, but another choice of orbitals often changes a share by 10 to 60% of itself, and typically moves a centre by 0.1 eV, or by 0.3 for an early metal's d and 0.7 for a metal's p."}, "notes": ["Our DFT code projects the states on free atoms' orbitals, made orthogonal by Löwdin's method, and our own script averages over energy, so counts and shares are approximate.", "A shell's centre is the mean energy of the middle 80% of its filled states, over all its element's atoms, and its marks are the means around their 10% and 90% points. Its count includes its share of the bonds, so a formally empty shell has one too.", "Energies are from the Fermi level, and states are counted down to −12 eV, or −17 for Ba 5p. A shell may have gaps between its marks, so its centre is a mean and needn't be a level. Weight in a distant band can pull a mark far out, and the centre too.", "Densities of states are of both spins, and are converged to about 5%, except beside narrow peaks and in dips. Those at the Fermi level are averaged over about 0.1 eV, so beside a steep edge they take in its tail.", "The rest of the states lies in shells that aren't named, such as most elements' outer s, or in no orbital, as between the atoms. Most metals' empty p shells aren't projected on, so their neighbours' counts and shares take in part of that weight.", "The empty d shell of Ba is projected on for the shares, and not for the counts.", "The d shell of Ba is wide enough to take in part of the neighbours' states, so its weight at the Fermi level can be too high.", "These states are calculated without spin–orbit coupling, which would split Ba 5p.", "The remaining notes are on the crystal's structure and ground state.", "r²SCAN can give a metal moments that are too large, or that the real one lacks, and can choose the wrong order."], "caution": "The crystal's structure or ground state is in some doubt; see the notes after the results.", "values": {"filled_shells": {"Ba 5p": {"electrons_per_atom": 6.0, "centre_eV": -13.44, "lower_mark_eV": -13.7, "upper_mark_eV": -13.3}, "Ni 3d": {"electrons_per_atom": 8.8, "centre_eV": -1.67, "lower_mark_eV": -3.5, "upper_mark_eV": -0.5}, "Rh 4d": {"electrons_per_atom": 8.4, "centre_eV": -2.59, "lower_mark_eV": -4.6, "upper_mark_eV": -0.8}}, "states_at_the_fermi_level_per_eV_per_atom": 0.93, "mean_states_per_eV_per_atom_in_ranges_from_the_fermi_level": {"−1.5 to 0 eV": 1.64, "−0.3 to 0 eV": 0.82, "0 to 0.3 eV": 0.73, "0 to 1.5 eV": 0.68}, "shares_at_the_fermi_level_percent": {"Ni 3d": 46, "Rh 4d": 44, "Ba 5d": 4, "the rest": 7}, "states_at_the_fermi_level_per_eV_per_atom_of_its_element": {"Ba 5d": 0.13, "Ni 3d": 1.7, "Rh 4d": 0.81}}, "structure": {"cell": {"a": 4.328, "c": 16.472}, "sites": [["Ba", "3a", 0, 0, 0], ["Ni", "3a", 0, 0, 0.1809], ["Rh", "3a", 0, 0, 0.497], ["Rh", "3a", 0, 0, 0.8175]], "relaxed_in": "r²SCAN", "starting_structure": "a calculated one from the Alexandria database"}, "ground_state": {"method": "r²SCAN", "program": "our DFT code", "energy_above_hull_meV_per_atom": 52, "magnetic_order": "antiferromagnetic", "kind_of_order_is_decided_in_this_method": false}, "notes_on_the_results": {"notes": ["Within 1.5 eV of the Fermi level the density of states, per eV and atom and averaged over about 0.1 eV, is highest (2.78) at the lower end of that range. Within 1.5 eV of the Fermi level it is lowest (0.49) at +0.90 eV.", "The remaining notes are on the crystal's structure and ground state.", "The magnetic order is undecided, since the lowest states are too close to rank with confidence.", "The ground state leaves out spin–orbit coupling, which is strong on Rh, and can change or remove the moments, and with them the order and any gap."]}, "run_times": {"this_property": ["Our DFT code, r²SCAN single point with density of states, 2 runs (8 atoms, 10×10×10 k-mesh, 18×18×18 k-mesh for the density of states, spin-polarised): 98 s to 2.0 min each on 16 vCPUs (AMD EPYC).", "Of these, the runs added for the analysis of the shells (methods run: r²SCAN) used 26 vCPU-minutes.", "Of these, the runs added for the analysis of the Fermi level (methods run: r²SCAN) used 33 vCPU-minutes.", "A calculation may also rest on runs that weren't added for it."]}}